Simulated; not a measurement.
{"formula": "ZrNbCo", "space_group": "Fmmm", "property": "Bader charges", "method": {"name": "r²SCAN, with Bader's analysis of the density", "program": "our DFT code", "known_error": "In our tests on over 100 crystals, our DFT code's and VASP's mean charges of an element differed by 0.01 e in the median, and by about 0.3 e at most, in perchlorates, where our DFT code's match a calculation with all the electrons."}, "notes": ["A Bader charge is not an oxidation state: in a salt it's usually smaller, and in an alloy it also counts how the atoms share the space.", "Our own script averages the atoms' charges, and gives any maximum of the density on a bond between two like atoms of a non-metal or metalloid to those atoms.", "Electrons between the atoms, as in an electride, count as an atom's unless the density has a maximum there.", "The remaining notes are on the crystal's structure and ground state.", "r²SCAN puts the magnetic metals Cr, Fe and Co too low in energy beside many of their compounds, so one that has been made can seem unstable, most of all where that element is among its competing phases."], "values": {"mean_charges_e": {"Zr": 1.04, "Nb": 0.35, "Co": -1.39}, "mean_basin_volumes_Å3": {"Zr": 15.5, "Nb": 18.1, "Co": 16.2}}, "structure": {"cell": {"a": 5.212, "b": 8.663, "c": 8.829}, "sites": [["Zr", "8h", 0, 0.1667, 0], ["Nb", "8i", 0, 0, 0.3379], ["Co", "8f", 0.25, 0.25, 0.25]], "relaxed_in": "r²SCAN", "starting_structure": "a calculated one from the Alexandria database"}, "ground_state": {"method": "r²SCAN", "program": "our DFT code", "energy_above_hull_meV_per_atom": 106, "magnetic_order": "none"}, "run_times": {"this_property": ["Our DFT code, r²SCAN single point with Bader charges (6 atoms, 864 k-points): 23 s on 4 vCPUs (AMD EPYC)."]}}